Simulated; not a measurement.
{"formula": "GaCr3VSe8", "space_group": "R3m", "property": "Bader charges", "method": {"name": "r²SCAN, with Bader's analysis of the density", "program": "our DFT code", "known_error": "In our tests on over 100 crystals, our DFT code's and VASP's mean charges of an element differed by 0.01 e in the median, and by about 0.3 e at most, in perchlorates, where our DFT code's match a calculation with all the electrons."}, "notes": ["Sites are numbered by element in the order of the structure's list, and are given only where an element's atoms differ by 0.05 e or more.", "A Bader charge is not an oxidation state: in a salt it's usually smaller, and in an alloy it also counts how the atoms share the space.", "Our own script averages the atoms' charges, and gives any maximum of the density on a bond between two like atoms of a non-metal or metalloid to those atoms.", "Electrons between the atoms, as in an electride, count as an atom's unless the density has a maximum there.", "The remaining notes are on the crystal's structure and ground state.", "Without a U, r²SCAN can turn an insulating sulfide or selenide with moments into a metal, as r²SCAN did GaV₄S₈ in our tests, though most such metals had no gap in HSE06 either.", "r²SCAN can give a metal moments that are too large, or that the real one lacks, and can choose the wrong order."], "caution": "The crystal's structure or ground state is in some doubt; see the notes after the results.", "structure": {"cell": {"a": 7.368, "c": 17.871}, "sites": [["Ga", "3a", 0, 0, 0], ["Cr", "9b", 0.1573, 0.8427, 0.4585], ["V", "3a", 0, 0, 0.6046], ["Se", "3a", 0, 0, 0.3775], ["Se", "3a", 0, 0, 0.8647], ["Se", "9b", 0.1518, 0.8482, 0.708], ["Se", "9b", 0.1684, 0.8316, 0.2035]], "relaxed_in": "r²SCAN", "starting_structure": "a calculated one from the Materials Project"}, "values": {"mean_charges_e": {"Ga": 1.07, "Cr": 1.25, "V": 1.41, "Se": -0.78}, "charges_of_unlike_sites_e": {"Se1": -0.74, "Se2": -0.84, "Se3": -0.81, "Se4": -0.74}, "mean_basin_volumes_Å3": {"Ga": 15.2, "Cr": 10.6, "V": 10.3, "Se": 27.8}}, "ground_state": {"method": "r²SCAN", "program": "our DFT code", "energy_above_hull_meV_per_atom": 10, "magnetic_order": "ferromagnetic"}, "notes_on_the_results": {"notes": ["The remaining notes are on the crystal's structure and ground state.", "The gap depends on the magnetic order: on the k-points of the final runs in r²SCAN, an order with opposed spins at +12.8 meV per Cr or V atom has a gap of about 0.4 eV, where the given order has none.", "The V ions lie on a symmetry axis and, by a rough count from the net moment, may have their d level partly filled, and no run started from a Jahn–Teller distortion that alternates from ion to ion. So r²SCAN could have missed a gap that needs such a distortion, or an order of the orbitals or charges."]}, "run_times": {"this_property": ["Our DFT code, r²SCAN single point with Bader charges (13 atoms, 400 k-points, spin-polarised): 61 s on 16 vCPUs (AMD EPYC)."]}}